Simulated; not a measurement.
{"material": "amorphous La₀.₇Si₀.₃O₁.₆₅ on GaN", "family": "amorphous insulators on GaN and silicon carbide", "design": {"channel": "GaN", "host": "La", "guest": "Si", "share": 0.3, "nitrogen": 0}, "what": "one periodic stack of amorphous La₀.₇Si₀.₃O₁.₆₅ and GaN(0001), with two interfaces", "formula": "Ga120La28H18N120O75Si12", "method": "Quenched from the melt with the learned potential PET-MAD, and partly relaxed in r²SCAN with the channel's inner planes held. The barriers use this stack's line-up, HSE06 edges for the channel, and dielectric-dependent PBE0 edges for the vibrating glass. The channel is two mirrored halves, whose backs are capped with hydrogen and face each other across a gap.", "check_against_measurements": {"summary": "Barriers for holes were compared with 18 photoemission values from three groups, mostly of simple oxides on GaN. A change of insulator within one group's values was 0.63 eV off, against 1.03 eV for predicting no change, but among the metal oxides alone it was hardly better than predicting no change. Barriers for electrons failed the same check (1.6 eV off, no better than no change), and oxynitrides, the interface's own dipole and the other properties are unchecked.", "properties": {"barrier for holes": {"bar": "missed, with an error in a change of 0.63 eV, where 0.5 was allowed and predicting no change gives 1.03", "least_change_taken_as_resolved": "0.65 eV"}}, "failed": {"barrier for electrons": "an error in a change of 1.63 eV, against a bar of 0.50 and 1.60 for predicting no change"}}, "known_limit": "Against 12 measured cases on GaN and SiC, ten of this method's conduction edges were within about 0.8 eV, as often high as low. MgO's was about 3 eV too low, and that of an oxide of Al and Ti 1.5 eV too high. So a change in the barrier for electrons between insulators was no better than predicting none.", "caveats": ["By our own rule, a cell is partly crystallised if its cations' strongest Bragg peak is over half a perfect crystal's. Glassy ones have 0.15 to 0.4 of it, and some lie between.", "The hybrid's gaps of these glasses can miss those of real films by about 2 eV either way. Silica's is 9.9 eV against a measured 8.9 (Afanas'ev and Stesmans, 2000), and MgO's barriers on GaN are 2.3 eV for holes and 0.1 for electrons, against a measured 1.2 and 2.8 (Supardan and colleagues, 2019)."], "against_photoemission": "This very pair wasn't compared. In the check's La₂O₃ on GaN, the barrier for holes is 0.97 eV below one group's measured value. This design may miss by another amount.", "quench_ps": 13.8, "partly_crystallised": false, "strongest_bragg_peak_of_the_cations": 0.211, "barriers_ev": {"electrons": 2.432, "holes": 0.45}, "r2scan_gap_at_one_k_point_ev": 2.182, "largest_force_left_ev_angstrom": 0.112, "structure_from_learned_potential": {"lattice_angstrom": [[9.567, 5.524, 0.0], [-9.567, 5.524, 0.0], [0.0, 0.0, 47.538]], "sites_fractional": [["Ga", 0.9939, 0.5011, 0.5934], ["Ga", 0.1573, 0.8289, 0.5876], ["Ga", 0.9975, 0.9983, 0.5915], ["Ga", 0.1669, 0.3408, 0.594], ["Ga", 0.3269, 0.6668, 0.5903], ["Ga", 0.3319, 0.1662, 0.5837], ["Ga", 0.5019, 0.4986, 0.5904], ["Ga", 0.6656, 0.8339, 0.5816], ["Ga", 0.5034, 0.9995, 0.591], ["Ga", 0.6667, 0.3303, 0.5917], ["Ga", 0.8306, 0.6666, 0.5854], ["Ga", 0.8377, 0.1725, 0.5927], ["N", 0.1604, 0.6646, 0.5764], ["N", 0.3321, 0.9974, 0.5777], ["N", 0.1638, 0.1685, 0.5788], ["N", 0.3348, 0.5013, 0.5778], ["N", 0.4969, 0.8319, 0.5759], ["N", 0.5001, 0.3315, 0.5765], ["N", 0.6623, 0.6655, 0.5746], ["N", 0.8347, 0.0025, 0.5774], ["N", 0.6676, 0.165, 0.5771], ["N", 0.8286, 0.4973, 0.5764], ["N", 0.9976, 0.8375, 0.5745], ["N", 0.0021, 0.338, 0.5779], ["Ga", 0.1648, 0.6647, 0.5356], ["Ga", 0.3336, 0.9984, 0.535], ["Ga", 0.1646, 0.1678, 0.5357], ["Ga", 0.333, 0.4997, 0.5364], ["Ga", 0.4973, 0.8328, 0.5345], ["Ga", 0.5024, 0.3348, 0.5349], ["Ga", 0.6657, 0.6649, 0.5337], ["Ga", 0.8359, 0.0032, 0.5351], ["Ga", 0.6676, 0.1669, 0.5362], ["Ga", 0.8336, 0.4983, 0.5355], ["Ga", 0.0001, 0.8345, 0.5343], ["Ga", 0.0007, 0.3348, 0.5368], ["N", 0.0, 0.5, 0.5221], ["N", 0.1667, 0.8333, 0.5221], ["N", 0.0, 0.0, 0.5221], ["N", 0.1667, 0.3333, 0.5221], ["N", 0.3333, 0.6667, 0.5221], ["N", 0.3333, 0.1667, 0.5221], ["N", 0.5, 0.5, 0.5221], ["N", 0.6667, 0.8333, 0.5221], ["N", 0.5, 0.0, 0.5221], ["N", 0.6667, 0.3333, 0.5221], ["N", 0.8333, 0.6667, 0.5221], ["N", 0.8333, 0.1667, 0.5221], ["Ga", 0.0, 0.5, 0.4809], ["Ga", 0.1667, 0.8333, 0.4809], ["Ga", 0.0, 0.0, 0.4809], ["Ga", 0.1667, 0.3333, 0.4809], ["Ga", 0.3333, 0.6667, 0.4809], ["Ga", 0.3333, 0.1667, 0.4809], ["Ga", 0.5, 0.5, 0.4809], ["Ga", 0.6667, 0.8333, 0.4809], ["Ga", 0.5, 0.0, 0.4809], ["Ga", 0.6667, 0.3333, 0.4809], ["Ga", 0.8333, 0.6667, 0.4809], ["Ga", 0.8333, 0.1667, 0.4809], ["N", 0.1667, 0.6667, 0.4675], ["N", 0.3333, 1.0, 0.4675], ["N", 0.1667, 0.1667, 0.4675], ["N", 0.3333, 0.5, 0.4675], ["N", 0.5, 0.8333, 0.4675], ["N", 0.5, 0.3333, 0.4675], ["N", 0.6667, 0.6667, 0.4675], ["N", 0.8333, 1.0, 0.4675], ["N", 0.6667, 0.1667, 0.4675], ["N", 0.8333, 0.5, 0.4675], ["N", 0.0, 0.8333, 0.4675], ["N", 1.0, 0.3333, 0.4675], ["Ga", 0.1667, 0.6667, 0.4263], ["Ga", 0.3333, 1.0, 0.4263], ["Ga", 0.1667, 0.1667, 0.4263], ["Ga", 0.3333, 0.5, 0.4263], ["Ga", 0.5, 0.8333, 0.4263], ["Ga", 0.5, 0.3333, 0.4263], ["Ga", 0.6667, 0.6667, 0.4263], ["Ga", 0.8333, 1.0, 0.4263], ["Ga", 0.6667, 0.1667, 0.4263], ["Ga", 0.8333, 0.5, 0.4263], ["Ga", 0.0, 0.8333, 0.4263], ["Ga", 1.0, 0.3333, 0.4263], ["N", 0.0, 0.5, 0.4129], ["N", 0.1667, 0.8333, 0.4129], ["N", 0.0, 0.0, 0.4129], ["N", 0.1667, 0.3333, 0.4129], ["N", 0.3333, 0.6667, 0.4129], ["N", 0.3333, 0.1667, 0.4129], ["N", 0.5, 0.5, 0.4129], ["N", 0.6667, 0.8333, 0.4129], ["N", 0.5, 0.0, 0.4129], ["N", 0.6667, 0.3333, 0.4129], ["N", 0.8333, 0.6667, 0.4129], ["N", 0.8333, 0.1667, 0.4129], ["Ga", 0.0, 0.5, 0.3717], ["Ga", 0.1667, 0.8333, 0.3717], ["Ga", 0.0, 0.0, 0.3717], ["Ga", 0.1667, 0.3333, 0.3717], ["Ga", 0.3333, 0.6667, 0.3717], ["Ga", 0.3333, 0.1667, 0.3717], ["Ga", 0.5, 0.5, 0.3717], ["Ga", 0.6667, 0.8333, 0.3717], ["Ga", 0.5, 0.0, 0.3717], ["Ga", 0.6667, 0.3333, 0.3717], ["Ga", 0.8333, 0.6667, 0.3717], ["Ga", 0.8333, 0.1667, 0.3717], ["N", 0.1667, 0.6667, 0.3582], ["N", 0.3333, 1.0, 0.3582], ["N", 0.1667, 0.1667, 0.3582], ["N", 0.3333, 0.5, 0.3582], ["N", 0.5, 0.8333, 0.3582], ["N", 0.5, 0.3333, 0.3582], ["N", 0.6667, 0.6667, 0.3582], ["N", 0.8333, 1.0, 0.3582], ["N", 0.6667, 0.1667, 0.3582], ["N", 0.8333, 0.5, 0.3582], ["N", 0.0, 0.8333, 0.3582], ["N", 1.0, 0.3333, 0.3582], ["H", 0.3333, 1.0, 0.3368], ["H", 0.1667, 0.1667, 0.3368], ["H", 0.3333, 0.5, 0.3368], ["H", 0.5, 0.8333, 0.3368], ["H", 0.6667, 0.6667, 0.3368], ["H", 0.6667, 0.1667, 0.3368], ["H", 0.8333, 0.5, 0.3368], ["H", 0.0, 0.8333, 0.3368], ["H", 1.0, 0.3333, 0.3368], ["Ga", 0.002, 0.4975, 0.0011], ["Ga", 0.1691, 0.8348, 0.9991], ["Ga", 0.9906, 0.9947, 0.9991], ["Ga", 0.1666, 0.324, 0.9958], ["Ga", 0.3343, 0.6632, 0.0001], ["Ga", 0.3435, 0.1671, 0.0031], ["Ga", 0.4987, 0.4935, 0.0022], ["Ga", 0.6637, 0.8286, 0.0014], ["Ga", 0.4984, 1.0, 0.9972], ["Ga", 0.6709, 0.3361, 0.0051], ["Ga", 0.8361, 0.6652, 0.0016], ["Ga", 0.8263, 0.165, 0.9987], ["N", 0.169, 0.666, 0.0123], ["N", 0.3347, 0.9954, 0.0142], ["N", 0.166, 0.1599, 0.012], ["N", 0.3283, 0.4932, 0.0128], ["N", 0.4982, 0.8325, 0.0127], ["N", 0.504, 0.3354, 0.0162], ["N", 0.6678, 0.6635, 0.0139], ["N", 0.8281, 0.9986, 0.013], ["N", 0.6625, 0.1635, 0.0139], ["N", 0.8407, 0.5031, 0.0157], ["N", 0.001, 0.8337, 0.013], ["N", 0.0012, 0.3287, 0.0117], ["Ga", 0.1673, 0.6671, 0.0543], ["Ga", 0.334, 0.9988, 0.0548], ["Ga", 0.1661, 0.1661, 0.0539], ["Ga", 0.3314, 0.4984, 0.0543], ["Ga", 0.4995, 0.834, 0.0543], ["Ga", 0.5002, 0.3338, 0.0564], ["Ga", 0.6671, 0.6664, 0.0551], ["Ga", 0.8331, 0.0003, 0.0545], ["Ga", 0.6658, 0.1647, 0.0548], ["Ga", 0.835, 0.5012, 0.056], ["Ga", 0.001, 0.8342, 0.0544], ["Ga", 0.0006, 0.3322, 0.0537], ["N", 0.0, 0.5, 0.0681], ["N", 0.1667, 0.8333, 0.0681], ["N", 0.0, 0.0, 0.0681], ["N", 0.1667, 0.3333, 0.0681], ["N", 0.3333, 0.6667, 0.0681], ["N", 0.3333, 0.1667, 0.0681], ["N", 0.5, 0.5, 0.0681], ["N", 0.6667, 0.8333, 0.0681], ["N", 0.5, 0.0, 0.0681], ["N", 0.6667, 0.3333, 0.0681], ["N", 0.8333, 0.6667, 0.0681], ["N", 0.8333, 0.1667, 0.0681], ["Ga", 0.0, 0.5, 0.1093], ["Ga", 0.1667, 0.8333, 0.1093], ["Ga", 0.0, 0.0, 0.1093], ["Ga", 0.1667, 0.3333, 0.1093], ["Ga", 0.3333, 0.6667, 0.1093], ["Ga", 0.3333, 0.1667, 0.1093], ["Ga", 0.5, 0.5, 0.1093], ["Ga", 0.6667, 0.8333, 0.1093], ["Ga", 0.5, 0.0, 0.1093], ["Ga", 0.6667, 0.3333, 0.1093], ["Ga", 0.8333, 0.6667, 0.1093], ["Ga", 0.8333, 0.1667, 0.1093], ["N", 0.1667, 0.6667, 0.1227], ["N", 0.3333, 1.0, 0.1227], ["N", 0.1667, 0.1667, 0.1227], ["N", 0.3333, 0.5, 0.1227], ["N", 0.5, 0.8333, 0.1227], ["N", 0.5, 0.3333, 0.1227], ["N", 0.6667, 0.6667, 0.1227], ["N", 0.8333, 1.0, 0.1227], ["N", 0.6667, 0.1667, 0.1227], ["N", 0.8333, 0.5, 0.1227], ["N", 0.0, 0.8333, 0.1227], ["N", 1.0, 0.3333, 0.1227], ["Ga", 0.1667, 0.6667, 0.1639], ["Ga", 0.3333, 1.0, 0.1639], ["Ga", 0.1667, 0.1667, 0.1639], ["Ga", 0.3333, 0.5, 0.1639], ["Ga", 0.5, 0.8333, 0.1639], ["Ga", 0.5, 0.3333, 0.1639], ["Ga", 0.6667, 0.6667, 0.1639], ["Ga", 0.8333, 1.0, 0.1639], ["Ga", 0.6667, 0.1667, 0.1639], ["Ga", 0.8333, 0.5, 0.1639], ["Ga", 0.0, 0.8333, 0.1639], ["Ga", 1.0, 0.3333, 0.1639], ["N", 0.0, 0.5, 0.1774], ["N", 0.1667, 0.8333, 0.1774], ["N", 0.0, 0.0, 0.1774], ["N", 0.1667, 0.3333, 0.1774], ["N", 0.3333, 0.6667, 0.1774], ["N", 0.3333, 0.1667, 0.1774], ["N", 0.5, 0.5, 0.1774], ["N", 0.6667, 0.8333, 0.1774], ["N", 0.5, 0.0, 0.1774], ["N", 0.6667, 0.3333, 0.1774], ["N", 0.8333, 0.6667, 0.1774], ["N", 0.8333, 0.1667, 0.1774], ["Ga", 0.0, 0.5, 0.2185], ["Ga", 0.1667, 0.8333, 0.2185], ["Ga", 0.0, 0.0, 0.2185], ["Ga", 0.1667, 0.3333, 0.2185], ["Ga", 0.3333, 0.6667, 0.2185], ["Ga", 0.3333, 0.1667, 0.2185], ["Ga", 0.5, 0.5, 0.2185], ["Ga", 0.6667, 0.8333, 0.2185], ["Ga", 0.5, 0.0, 0.2185], ["Ga", 0.6667, 0.3333, 0.2185], ["Ga", 0.8333, 0.6667, 0.2185], ["Ga", 0.8333, 0.1667, 0.2185], ["N", 0.1667, 0.6667, 0.232], ["N", 0.3333, 1.0, 0.232], ["N", 0.1667, 0.1667, 0.232], ["N", 0.3333, 0.5, 0.232], ["N", 0.5, 0.8333, 0.232], ["N", 0.5, 0.3333, 0.232], ["N", 0.6667, 0.6667, 0.232], ["N", 0.8333, 1.0, 0.232], ["N", 0.6667, 0.1667, 0.232], ["N", 0.8333, 0.5, 0.232], ["N", 0.0, 0.8333, 0.232], ["N", 1.0, 0.3333, 0.232], ["H", 0.3333, 1.0, 0.2535], ["H", 0.1667, 0.1667, 0.2535], ["H", 0.3333, 0.5, 0.2535], ["H", 0.5, 0.8333, 0.2535], ["H", 0.6667, 0.6667, 0.2535], ["H", 0.6667, 0.1667, 0.2535], ["H", 0.8333, 0.5, 0.2535], ["H", 0.0, 0.8333, 0.2535], ["H", 1.0, 0.3333, 0.2535], ["O", 0.8488, 0.198, 0.7409], ["Si", 0.3748, 0.3194, 0.7781], ["La", 0.7221, 0.3379, 0.7381], ["O", 0.1284, 0.4654, 0.8387], ["La", 0.4625, 0.4578, 0.7213], ["O", 0.0352, 0.186, 0.788], ["O", 0.8013, 0.166, 0.9605], ["O", 0.5025, 0.9775, 0.629], ["O", 0.6298, 0.1873, 0.7849], ["O", 0.8018, 0.9893, 0.9077], ["O", 0.5218, 0.6444, 0.9181], ["O", 0.1589, 0.2724, 0.8701], ["O", 0.0941, 0.9055, 0.8562], ["O", 0.3482, 0.8349, 0.8974], ["O", 0.9983, 0.9725, 0.6309], ["Si", 0.0108, 0.7911, 0.8817], ["O", 0.9401, 0.7574, 0.6704], ["O", 0.8443, 0.9813, 0.8288], ["La", 0.8146, 0.8019, 0.9268], ["O", 0.3118, 0.1525, 0.7841], ["O", 0.3334, 0.1862, 0.7131], ["O", 0.2197, 0.8122, 0.8242], ["O", 0.0694, 0.9135, 0.8015], ["La", 0.1902, 0.0669, 0.9432], ["La", 0.678, 0.1463, 0.6579], ["O", 0.3449, 0.1115, 0.661], ["O", 0.5782, 0.294, 0.6914], ["Si", 0.4894, 0.7315, 0.7781], ["La", 0.3859, 0.4137, 0.8947], ["La", 0.7266, 0.0568, 0.8575], ["O", 0.4294, 0.6332, 0.75], ["O", 0.2721, 0.3284, 0.7533], ["La", 0.3898, 0.0463, 0.873], ["O", 0.497, 0.9891, 0.8386], ["O", 0.5063, 0.8833, 0.768], ["Si", 0.8413, 0.5048, 0.9514], ["O", 0.9867, 0.5089, 0.9611], ["La", 0.8027, 0.0223, 0.7777], ["O", 0.4881, 0.496, 0.9631], ["La", 0.7116, 0.7322, 0.8352], ["O", 0.3575, 0.6559, 0.9592], ["La", 0.3441, 0.7131, 0.85], ["O", 0.3847, 0.208, 0.8406], ["O", 0.1541, 0.2845, 0.9573], ["Si", 0.8822, 0.1948, 0.7077], ["La", 0.137, 0.061, 0.7457], ["O", 0.8465, 0.6493, 0.9617], ["La", 0.3028, 0.8606, 0.6559], ["O", 0.9765, 0.5088, 0.6313], ["La", 0.8258, 0.8456, 0.7037], ["O", 0.8142, 0.4715, 0.9185], ["O", 0.1853, 0.3569, 0.6323], ["La", 0.1664, 0.4407, 0.783], ["O", 0.0605, 0.8748, 0.911], ["O", 0.8513, 0.1746, 0.6304], ["O", 0.1814, 0.8488, 0.9605], ["O", 0.8879, 0.9138, 0.7497], ["La", 0.174, 0.695, 0.9275], ["O", 0.7782, 0.0401, 0.6942], ["O", 0.848, 0.4332, 0.7834], ["O", 0.2325, 0.5159, 0.89], ["Si", 0.4237, 0.1489, 0.6917], ["La", 0.9555, 0.2082, 0.9295], ["O", 0.821, 0.5672, 0.7312], ["La", 0.7218, 0.511, 0.6583], ["O", 0.5821, 0.8021, 0.8602], ["O", 0.3566, 0.1946, 0.908], ["O", 0.6643, 0.3199, 0.6298], ["O", 0.5404, 0.5067, 0.6278], ["La", 0.1684, 0.1781, 0.6691], ["O", 0.4389, 0.0104, 0.698], ["Si", 0.5312, 0.3527, 0.8451], ["O", 0.6501, 0.3955, 0.8205], ["La", 0.5612, 0.9049, 0.9228], ["O", 0.6001, 0.3267, 0.8735], ["O", 0.7061, 0.3794, 0.9672], ["O", 0.1171, 0.8237, 0.6262], ["O", 0.6315, 0.781, 0.9624], ["Si", 0.4912, 0.6332, 0.9515], ["La", 0.314, 0.7688, 0.7304], ["Si", 0.0757, 0.816, 0.8258], ["O", 0.6401, 0.7647, 0.79], ["O", 0.5174, 0.4894, 0.853], ["La", 0.5665, 0.2255, 0.9332], ["O", 0.0569, 0.6729, 0.8818], ["La", 0.1364, 0.1428, 0.8244], ["O", 0.6191, 0.6256, 0.6853], ["Si", 0.975, 0.8166, 0.639], ["O", 0.1261, 0.5918, 0.7545], ["O", 0.9321, 0.6681, 0.8267], ["Si", 0.1138, 0.3935, 0.8691], ["Si", 0.7316, 0.3195, 0.8045], ["O", 0.9585, 0.9777, 0.9599], ["O", 0.3689, 0.6659, 0.8024], ["O", 0.2604, 0.6727, 0.6851], ["La", 0.0775, 0.4494, 0.6648], ["O", 0.7948, 0.2761, 0.831], ["O", 0.3926, 0.183, 0.966], ["La", 0.3963, 0.9969, 0.7927], ["O", 0.8339, 0.6985, 0.6231], ["O", 0.5059, 0.006, 0.9584], ["La", 0.9771, 0.6742, 0.766], ["O", 0.9571, 0.3281, 0.8831], ["O", 0.2104, 0.8821, 0.7526], ["La", 0.4291, 0.5891, 0.6551], ["O", 0.8451, 0.3111, 0.693], ["O", 0.3301, 0.3775, 0.805], ["O", 0.5277, 0.386, 0.7635], ["O", 0.3148, 0.6804, 0.6281], ["O", 0.843, 0.722, 0.8793], ["O", 0.0514, 0.0017, 0.7004], ["La", 0.851, 0.4628, 0.8659], ["O", 0.3145, 0.4164, 0.6845], ["O", 0.6017, 0.096, 0.8978], ["O", 0.0419, 0.257, 0.6977]]}, "structure_after_r2scan": {"lattice_angstrom": [[9.567, 5.524, 0.0], [-9.567, 5.524, 0.0], [0.0, 0.0, 47.538]], "sites_fractional": [["Ga", 0.9945, 0.5006, 0.5941], ["Ga", 0.158, 0.8288, 0.5877], ["Ga", 0.9985, 0.9991, 0.5916], ["Ga", 0.1655, 0.3406, 0.5942], ["Ga", 0.3268, 0.667, 0.5907], ["Ga", 0.3331, 0.1665, 0.5849], ["Ga", 0.5014, 0.499, 0.591], ["Ga", 0.6667, 0.8341, 0.5823], ["Ga", 0.5054, 0.0005, 0.5914], ["Ga", 0.668, 0.3314, 0.5921], ["Ga", 0.8312, 0.6673, 0.5859], ["Ga", 0.8367, 0.1705, 0.5924], ["N", 0.1607, 0.6644, 0.5764], ["N", 0.3331, 0.9978, 0.5777], ["N", 0.1651, 0.1689, 0.5787], ["N", 0.3345, 0.5015, 0.5779], ["N", 0.4981, 0.8325, 0.5761], ["N", 0.5005, 0.3321, 0.5768], ["N", 0.6628, 0.6654, 0.5747], ["N", 0.8359, 0.0016, 0.5768], ["N", 0.6678, 0.1661, 0.5769], ["N", 0.8301, 0.4987, 0.5765], ["N", 0.9985, 0.8379, 0.5744], ["N", 0.0011, 0.3376, 0.5778], ["Ga", 0.1646, 0.6645, 0.5359], ["Ga", 0.3338, 0.9987, 0.5354], ["Ga", 0.165, 0.1679, 0.5361], ["Ga", 0.3329, 0.4998, 0.5368], ["Ga", 0.4975, 0.8329, 0.535], ["Ga", 0.5023, 0.3347, 0.5355], ["Ga", 0.6657, 0.665, 0.5341], ["Ga", 0.8358, 0.0029, 0.5353], ["Ga", 0.6676, 0.1671, 0.5364], ["Ga", 0.8339, 0.4984, 0.536], ["Ga", 0.0001, 0.8346, 0.5345], ["Ga", 0.0006, 0.3349, 0.5371], ["N", 0.0, 0.5, 0.5221], ["N", 0.1667, 0.8333, 0.5221], ["N", 0.0, 0.0, 0.5221], ["N", 0.1667, 0.3333, 0.5221], ["N", 0.3333, 0.6667, 0.5221], ["N", 0.3333, 0.1667, 0.5221], ["N", 0.5, 0.5, 0.5221], ["N", 0.6667, 0.8333, 0.5221], ["N", 0.5, 0.0, 0.5221], ["N", 0.6667, 0.3333, 0.5221], ["N", 0.8333, 0.6667, 0.5221], ["N", 0.8333, 0.1667, 0.5221], ["Ga", 0.0, 0.5, 0.4809], ["Ga", 0.1667, 0.8333, 0.4809], ["Ga", 0.0, 0.0, 0.4809], ["Ga", 0.1667, 0.3333, 0.4809], ["Ga", 0.3333, 0.6667, 0.4809], ["Ga", 0.3333, 0.1667, 0.4809], ["Ga", 0.5, 0.5, 0.4809], ["Ga", 0.6667, 0.8333, 0.4809], ["Ga", 0.5, 0.0, 0.4809], ["Ga", 0.6667, 0.3333, 0.4809], ["Ga", 0.8333, 0.6667, 0.4809], ["Ga", 0.8333, 0.1667, 0.4809], ["N", 0.1667, 0.6667, 0.4675], ["N", 0.3333, 1.0, 0.4675], ["N", 0.1667, 0.1667, 0.4675], ["N", 0.3333, 0.5, 0.4675], ["N", 0.5, 0.8333, 0.4675], ["N", 0.5, 0.3333, 0.4675], ["N", 0.6667, 0.6667, 0.4675], ["N", 0.8333, 1.0, 0.4675], ["N", 0.6667, 0.1667, 0.4675], ["N", 0.8333, 0.5, 0.4675], ["N", 0.0, 0.8333, 0.4675], ["N", 1.0, 0.3333, 0.4675], ["Ga", 0.1667, 0.6667, 0.4263], ["Ga", 0.3333, 1.0, 0.4263], ["Ga", 0.1667, 0.1667, 0.4263], ["Ga", 0.3333, 0.5, 0.4263], ["Ga", 0.5, 0.8333, 0.4263], ["Ga", 0.5, 0.3333, 0.4263], ["Ga", 0.6667, 0.6667, 0.4263], ["Ga", 0.8333, 1.0, 0.4263], ["Ga", 0.6667, 0.1667, 0.4263], ["Ga", 0.8333, 0.5, 0.4263], ["Ga", 0.0, 0.8333, 0.4263], ["Ga", 1.0, 0.3333, 0.4263], ["N", 0.0, 0.5, 0.4129], ["N", 0.1667, 0.8333, 0.4129], ["N", 0.0, 0.0, 0.4129], ["N", 0.1667, 0.3333, 0.4129], ["N", 0.3333, 0.6667, 0.4129], ["N", 0.3333, 0.1667, 0.4129], ["N", 0.5, 0.5, 0.4129], ["N", 0.6667, 0.8333, 0.4129], ["N", 0.5, 0.0, 0.4129], ["N", 0.6667, 0.3333, 0.4129], ["N", 0.8333, 0.6667, 0.4129], ["N", 0.8333, 0.1667, 0.4129], ["Ga", 0.0, 0.5, 0.3717], ["Ga", 0.1667, 0.8333, 0.3717], ["Ga", 0.0, 0.0, 0.3717], ["Ga", 0.1667, 0.3333, 0.3717], ["Ga", 0.3333, 0.6667, 0.3717], ["Ga", 0.3333, 0.1667, 0.3717], ["Ga", 0.5, 0.5, 0.3717], ["Ga", 0.6667, 0.8333, 0.3717], ["Ga", 0.5, 0.0, 0.3717], ["Ga", 0.6667, 0.3333, 0.3717], ["Ga", 0.8333, 0.6667, 0.3717], ["Ga", 0.8333, 0.1667, 0.3717], ["N", 0.1667, 0.6667, 0.3582], ["N", 0.3333, 1.0, 0.3582], ["N", 0.1667, 0.1667, 0.3582], ["N", 0.3333, 0.5, 0.3582], ["N", 0.5, 0.8333, 0.3582], ["N", 0.5, 0.3333, 0.3582], ["N", 0.6667, 0.6667, 0.3582], ["N", 0.8333, 1.0, 0.3582], ["N", 0.6667, 0.1667, 0.3582], ["N", 0.8333, 0.5, 0.3582], ["N", 0.0, 0.8333, 0.3582], ["N", 1.0, 0.3333, 0.3582], ["H", 0.3333, 1.0, 0.3368], ["H", 0.1667, 0.1667, 0.3368], ["H", 0.3333, 0.5, 0.3368], ["H", 0.5, 0.8333, 0.3368], ["H", 0.6667, 0.6667, 0.3368], ["H", 0.6667, 0.1667, 0.3368], ["H", 0.8333, 0.5, 0.3368], ["H", 0.0, 0.8333, 0.3368], ["H", 1.0, 0.3333, 0.3368], ["Ga", 0.0024, 0.499, 0.001], ["Ga", 0.1701, 0.8355, 0.9989], ["Ga", 0.991, 0.996, 0.9991], ["Ga", 0.1668, 0.3258, 0.9956], ["Ga", 0.335, 0.6652, 0.0], ["Ga", 0.3443, 0.1699, 0.0027], ["Ga", 0.4995, 0.4958, 0.0018], ["Ga", 0.6644, 0.8312, 0.0014], ["Ga", 0.4994, 0.0037, 0.997], ["Ga", 0.6714, 0.3372, 0.0048], ["Ga", 0.8366, 0.6671, 0.0017], ["Ga", 0.8273, 0.1663, 0.9984], ["N", 0.1697, 0.6669, 0.0126], ["N", 0.3353, 0.9979, 0.0142], ["N", 0.1665, 0.1616, 0.0121], ["N", 0.3293, 0.495, 0.0128], ["N", 0.4987, 0.8348, 0.0128], ["N", 0.5053, 0.338, 0.0161], ["N", 0.6682, 0.6656, 0.014], ["N", 0.8288, 1.0, 0.0132], ["N", 0.6642, 0.1657, 0.014], ["N", 0.8411, 0.5046, 0.0158], ["N", 0.0019, 0.8349, 0.0132], ["N", 0.0016, 0.3304, 0.0118], ["Ga", 0.1673, 0.6673, 0.0542], ["Ga", 0.3341, 0.9991, 0.0545], ["Ga", 0.1661, 0.1663, 0.0537], ["Ga", 0.3314, 0.4985, 0.054], ["Ga", 0.4995, 0.8344, 0.0541], ["Ga", 0.5003, 0.3341, 0.0561], ["Ga", 0.6671, 0.6665, 0.0549], ["Ga", 0.833, 0.0005, 0.0544], ["Ga", 0.6659, 0.1649, 0.0546], ["Ga", 0.8351, 0.5013, 0.0559], ["Ga", 0.0011, 0.8344, 0.0543], ["Ga", 0.0006, 0.3324, 0.0535], ["N", 0.0, 0.5, 0.0681], ["N", 0.1667, 0.8333, 0.0681], ["N", 0.0, 0.0, 0.0681], ["N", 0.1667, 0.3333, 0.0681], ["N", 0.3333, 0.6667, 0.0681], ["N", 0.3333, 0.1667, 0.0681], ["N", 0.5, 0.5, 0.0681], ["N", 0.6667, 0.8333, 0.0681], ["N", 0.5, 0.0, 0.0681], ["N", 0.6667, 0.3333, 0.0681], ["N", 0.8333, 0.6667, 0.0681], ["N", 0.8333, 0.1667, 0.0681], ["Ga", 0.0, 0.5, 0.1093], ["Ga", 0.1667, 0.8333, 0.1093], ["Ga", 0.0, 0.0, 0.1093], ["Ga", 0.1667, 0.3333, 0.1093], ["Ga", 0.3333, 0.6667, 0.1093], ["Ga", 0.3333, 0.1667, 0.1093], ["Ga", 0.5, 0.5, 0.1093], ["Ga", 0.6667, 0.8333, 0.1093], ["Ga", 0.5, 0.0, 0.1093], ["Ga", 0.6667, 0.3333, 0.1093], ["Ga", 0.8333, 0.6667, 0.1093], ["Ga", 0.8333, 0.1667, 0.1093], ["N", 0.1667, 0.6667, 0.1227], ["N", 0.3333, 1.0, 0.1227], ["N", 0.1667, 0.1667, 0.1227], ["N", 0.3333, 0.5, 0.1227], ["N", 0.5, 0.8333, 0.1227], ["N", 0.5, 0.3333, 0.1227], ["N", 0.6667, 0.6667, 0.1227], ["N", 0.8333, 1.0, 0.1227], ["N", 0.6667, 0.1667, 0.1227], ["N", 0.8333, 0.5, 0.1227], ["N", 0.0, 0.8333, 0.1227], ["N", 1.0, 0.3333, 0.1227], ["Ga", 0.1667, 0.6667, 0.1639], ["Ga", 0.3333, 1.0, 0.1639], ["Ga", 0.1667, 0.1667, 0.1639], ["Ga", 0.3333, 0.5, 0.1639], ["Ga", 0.5, 0.8333, 0.1639], ["Ga", 0.5, 0.3333, 0.1639], ["Ga", 0.6667, 0.6667, 0.1639], ["Ga", 0.8333, 1.0, 0.1639], ["Ga", 0.6667, 0.1667, 0.1639], ["Ga", 0.8333, 0.5, 0.1639], ["Ga", 0.0, 0.8333, 0.1639], ["Ga", 1.0, 0.3333, 0.1639], ["N", 0.0, 0.5, 0.1774], ["N", 0.1667, 0.8333, 0.1774], ["N", 0.0, 0.0, 0.1774], ["N", 0.1667, 0.3333, 0.1774], ["N", 0.3333, 0.6667, 0.1774], ["N", 0.3333, 0.1667, 0.1774], ["N", 0.5, 0.5, 0.1774], ["N", 0.6667, 0.8333, 0.1774], ["N", 0.5, 0.0, 0.1774], ["N", 0.6667, 0.3333, 0.1774], ["N", 0.8333, 0.6667, 0.1774], ["N", 0.8333, 0.1667, 0.1774], ["Ga", 0.0, 0.5, 0.2185], ["Ga", 0.1667, 0.8333, 0.2185], ["Ga", 0.0, 0.0, 0.2185], ["Ga", 0.1667, 0.3333, 0.2185], ["Ga", 0.3333, 0.6667, 0.2185], ["Ga", 0.3333, 0.1667, 0.2185], ["Ga", 0.5, 0.5, 0.2185], ["Ga", 0.6667, 0.8333, 0.2185], ["Ga", 0.5, 0.0, 0.2185], ["Ga", 0.6667, 0.3333, 0.2185], ["Ga", 0.8333, 0.6667, 0.2185], ["Ga", 0.8333, 0.1667, 0.2185], ["N", 0.1667, 0.6667, 0.232], ["N", 0.3333, 1.0, 0.232], ["N", 0.1667, 0.1667, 0.232], ["N", 0.3333, 0.5, 0.232], ["N", 0.5, 0.8333, 0.232], ["N", 0.5, 0.3333, 0.232], ["N", 0.6667, 0.6667, 0.232], ["N", 0.8333, 1.0, 0.232], ["N", 0.6667, 0.1667, 0.232], ["N", 0.8333, 0.5, 0.232], ["N", 0.0, 0.8333, 0.232], ["N", 1.0, 0.3333, 0.232], ["H", 0.3333, 1.0, 0.2535], ["H", 0.1667, 0.1667, 0.2535], ["H", 0.3333, 0.5, 0.2535], ["H", 0.5, 0.8333, 0.2535], ["H", 0.6667, 0.6667, 0.2535], ["H", 0.6667, 0.1667, 0.2535], ["H", 0.8333, 0.5, 0.2535], ["H", 0.0, 0.8333, 0.2535], ["H", 1.0, 0.3333, 0.2535], ["O", 0.8515, 0.2106, 0.7416], ["Si", 0.3863, 0.3355, 0.7779], ["La", 0.7276, 0.3538, 0.7388], ["O", 0.1374, 0.4657, 0.8381], ["La", 0.4665, 0.4718, 0.7209], ["O", 0.0453, 0.196, 0.7871], ["O", 0.8058, 0.1655, 0.9604], ["O", 0.5075, 0.9836, 0.6292], ["O", 0.6266, 0.2043, 0.7851], ["O", 0.8046, 0.9933, 0.908], ["O", 0.5213, 0.6507, 0.9179], ["O", 0.1551, 0.2759, 0.8722], ["O", 0.0913, 0.9134, 0.8576], ["O", 0.3519, 0.8398, 0.8977], ["O", 0.0028, 0.9762, 0.6309], ["Si", 0.0085, 0.7934, 0.8821], ["O", 0.948, 0.7619, 0.6705], ["O", 0.8506, 0.9919, 0.8279], ["La", 0.8128, 0.8032, 0.9268], ["O", 0.3264, 0.1695, 0.7834], ["O", 0.3397, 0.2039, 0.7111], ["O", 0.2301, 0.8272, 0.8286], ["O", 0.0945, 0.9351, 0.8027], ["La", 0.1901, 0.0627, 0.9434], ["La", 0.6858, 0.1518, 0.6588], ["O", 0.3502, 0.1273, 0.6592], ["O", 0.5859, 0.3106, 0.6908], ["Si", 0.4955, 0.7463, 0.778], ["La", 0.3822, 0.4151, 0.8955], ["La", 0.7317, 0.0668, 0.857], ["O", 0.4354, 0.6479, 0.7497], ["O", 0.282, 0.343, 0.7532], ["La", 0.3873, 0.0462, 0.8719], ["O", 0.5076, 0.0039, 0.8387], ["O", 0.5134, 0.8984, 0.768], ["Si", 0.8422, 0.5076, 0.9517], ["O", 0.9878, 0.5125, 0.9613], ["La", 0.8132, 0.0315, 0.778], ["O", 0.4902, 0.5023, 0.9629], ["La", 0.7168, 0.7414, 0.8348], ["O", 0.3573, 0.6592, 0.9595], ["La", 0.3526, 0.7165, 0.8505], ["O", 0.386, 0.2178, 0.8414], ["O", 0.1536, 0.2894, 0.9573], ["Si", 0.8878, 0.2057, 0.7087], ["La", 0.1487, 0.0766, 0.7459], ["O", 0.8441, 0.6503, 0.9621], ["La", 0.3073, 0.8731, 0.6562], ["O", 0.9801, 0.5073, 0.6319], ["La", 0.8364, 0.848, 0.7053], ["O", 0.8148, 0.4777, 0.9188], ["O", 0.177, 0.355, 0.6321], ["La", 0.1755, 0.4537, 0.7829], ["O", 0.0541, 0.8712, 0.9121], ["O", 0.8417, 0.155, 0.6295], ["O", 0.1833, 0.8469, 0.9606], ["O", 0.9017, 0.9176, 0.751], ["La", 0.1747, 0.6935, 0.9262], ["O", 0.7874, 0.0496, 0.6953], ["O", 0.8447, 0.45, 0.7836], ["O", 0.2311, 0.5237, 0.8904], ["Si", 0.431, 0.1665, 0.6898], ["La", 0.9584, 0.2123, 0.9286], ["O", 0.8274, 0.5857, 0.7307], ["La", 0.7277, 0.5155, 0.6592], ["O", 0.5912, 0.8148, 0.8595], ["O", 0.3508, 0.1924, 0.9081], ["O", 0.6696, 0.3244, 0.6299], ["O", 0.5421, 0.5136, 0.6281], ["La", 0.17, 0.1881, 0.6693], ["O", 0.4495, 0.0295, 0.696], ["Si", 0.5287, 0.3662, 0.8463], ["O", 0.6511, 0.4115, 0.8222], ["La", 0.5664, 0.9176, 0.9233], ["O", 0.5955, 0.3461, 0.8757], ["O", 0.7082, 0.3791, 0.9672], ["O", 0.1193, 0.8257, 0.626], ["O", 0.632, 0.7859, 0.9626], ["Si", 0.4917, 0.6392, 0.9513], ["La", 0.3163, 0.7807, 0.7312], ["Si", 0.0853, 0.8305, 0.8271], ["O", 0.6452, 0.7751, 0.7896], ["O", 0.5088, 0.5, 0.8535], ["La", 0.5659, 0.238, 0.9315], ["O", 0.0569, 0.677, 0.8815], ["La", 0.1427, 0.157, 0.8248], ["O", 0.6285, 0.6369, 0.6851], ["Si", 0.9783, 0.8203, 0.6391], ["O", 0.1309, 0.6068, 0.7556], ["O", 0.9395, 0.6849, 0.8255], ["Si", 0.1146, 0.4002, 0.8694], ["Si", 0.7302, 0.3344, 0.8048], ["O", 0.9598, 0.9781, 0.9604], ["O", 0.3742, 0.6808, 0.802], ["O", 0.2688, 0.6911, 0.6853], ["La", 0.0922, 0.4641, 0.6667], ["O", 0.796, 0.2899, 0.8307], ["O", 0.3922, 0.19, 0.9658], ["La", 0.3987, 0.0065, 0.7938], ["O", 0.8364, 0.7029, 0.6233], ["O", 0.5081, 0.0163, 0.9586], ["La", 0.9808, 0.6914, 0.7668], ["O", 0.9572, 0.3385, 0.8827], ["O", 0.2172, 0.8972, 0.7525], ["La", 0.4462, 0.6131, 0.6555], ["O", 0.8516, 0.3208, 0.6928], ["O", 0.3419, 0.3922, 0.805], ["O", 0.5386, 0.406, 0.7629], ["O", 0.317, 0.6858, 0.6282], ["O", 0.8402, 0.7205, 0.8794], ["O", 0.0582, 0.0096, 0.7001], ["La", 0.8463, 0.4706, 0.8664], ["O", 0.3175, 0.439, 0.6832], ["O", 0.6033, 0.1065, 0.8976], ["O", 0.0494, 0.2686, 0.6998]]}, "definitions": "The barrier for holes is the channel's valence edge less the insulator's, and that for electrons is the insulator's conduction edge less the channel's. By our own rule, the glass's valence edge passes over one filled level for every 20 anions, which in oxides usually puts it 0.2 to 0.7 eV under the highest, and with nitrogen can put it further. Its conduction edge passes over up to as many empty levels that are spread over fewer than ten atoms.", "run_times": ["r²SCAN and HSE06 on the channel's crystal (4 atoms): 11 s on 16 vCPUs (Intel Xeon).", "melt, quench and vibrations of the glass with PET-MAD, 6 runs (98 atoms): 1,743 to 2,119 s each on 4 vCPUs (AMD EPYC).", "r²SCAN relaxation of the glass in the DFT code, 6 runs (98 atoms): 202 to 848 s each on 16 vCPUs (AMD EPYC, Intel Xeon).", "levels of the glass in the DFT code, once with HSE06 and twice with dielectric-dependent PBE0, 6 runs (98 atoms): 207 to 514 s each on 16 vCPUs (AMD EPYC).", "melt and quench of the insulator on the channel with PET-MAD, 10 runs (283 atoms): 1,240 to 1,668 s each on 16 vCPUs (AMD EPYC).", "r²SCAN relaxation of the stack in the DFT code, 10 runs (373 atoms): 466 to 1,004 s each on 16 vCPUs (AMD EPYC, Intel Xeon)."]}